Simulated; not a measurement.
{"formula": "Y3Pt3Zn", "space_group": "Cmcm", "property": "Bader charges", "method": {"name": "r²SCAN, with Bader's analysis of the density", "program": "our DFT code", "known_error": "In our tests on over 100 crystals, our DFT code's and VASP's mean charges of an element differed by 0.01 e in the median, and by about 0.3 e at most, in perchlorates, where our DFT code's match a calculation with all the electrons."}, "notes": ["Sites are numbered by element in the order of the structure's list, and are given only where an element's atoms differ by 0.05 e or more.", "A Bader charge is not an oxidation state: in a salt it's usually smaller, and in an alloy it also counts how the atoms share the space.", "Our own script averages the atoms' charges, and gives any maximum of the density on a bond between two like atoms of a non-metal or metalloid to those atoms.", "Electrons between the atoms, as in an electride, count as an atom's unless the density has a maximum there.", "The values leave out spin–orbit coupling."], "structure": {"cell": {"a": 4.077, "b": 10.37, "c": 14.035}, "sites": [["Y", "4c", 0, 0.0304, 0.25], ["Y", "8f", 0, 0.3023, 0.1064], ["Pt", "4c", 0, 0.7559, 0.25], ["Pt", "8f", 0, 0.4116, 0.5903], ["Zn", "4a", 0, 0, 0]], "relaxed_in": "r²SCAN", "starting_structure": "a calculated one from the Alexandria database"}, "values": {"mean_charges_e": {"Y": 1.73, "Pt": -1.77, "Zn": 0.11}, "charges_of_unlike_sites_e": {"Pt1": -1.95, "Pt2": -1.68}, "mean_basin_volumes_Å3": {"Y": 15.5, "Pt": 28.6, "Zn": 16.1}}, "ground_state": {"method": "r²SCAN", "program": "our DFT code", "energy_above_hull_meV_per_atom": 50, "magnetic_order": "none"}, "run_times": {"this_property": ["Our DFT code, r²SCAN single point with Bader charges (14 atoms, 288 k-points): 26 s on 16 vCPUs (Intel Xeon)."]}}